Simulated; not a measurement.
{"formula": "YRuIrGe2", "space_group": "I-4m2", "property": "Mössbauer parameters", "of": {"nucleus": "99Ru"}, "method": {"name": "r²SCAN", "program": "dft", "known_error": "In our tests its isomer shifts missed 11 measured ones by 0.06 mm/s on average, of a range of 1.9."}, "notes": ["The parameters are for atoms at rest. Velocities are for the γ ray of 89.4 keV. The coupling is eQVzz, for the excited level's tabulated quadrupole moment Q of +231 mb (Stone, IAEA, INDC(NDS)-0833, 2021).", "The isomer shift is against Ru metal, from the density at the nucleus by a straight line that is fitted to the measured shifts of 11 sites. Four of those are complex ions, which we calculated in salts of our own choice. We haven't compared this nucleus's calculated couplings with measured ones.", "Spin–orbit coupling is left out, which can move the gradients at and beside Ir. In our tests it moved some heavy elements' by next to nothing, and Bi's in Bi₂Se₃ by over half."], "caution": "Some of these results are doubtful; see the notes after them.", "structure": {"cell": {"a": 4.193, "c": 9.994}, "sites": [["Y", "2a", 0, 0, 0], ["Ru", "2c", 0, 0.5, 0.25], ["Ir", "2d", 0, 0.5, 0.75], ["Ge", "4e", 0, 0, 0.3739]], "relaxed_in": "r²SCAN", "starting_structure": "a calculated one from the Alexandria database"}, "values": {"sites": {"Ru": {"isomer_shift_mm_per_s": -0.51, "quadrupole_coupling_mm_per_s": -0.03}}}, "ground_state": {"method": "r²SCAN", "program": "dft", "energy_above_hull_meV_per_atom": 0, "magnetic_order": "none"}, "notes_on_the_results": {"notes": ["At Ru, a coarser mesh of k-points changes the quadrupole coupling by 0.01 mm/s.", "So its gradient, in 10²¹ V/m², isn't given as a value: Vzz = −0.34 along c and η = 0.", "By Löwdin's projections, Ru's d orbitals hold 7.54 electrons, and dxy + dx²−y² − (dxz + dyz)/2 − dz² is −0.19, with z along the axis of Vzz. These counts move charge from anions to cations, so they compare only between sites with like neighbours, and to about 0.03 electron. A positive imbalance makes Vzz more positive, but uneven p orbitals, which aren't counted, often outweigh it."]}, "run_times": {"this_property": ["r²SCAN single point with electric field gradients, 2 runs (5 atoms): 20 s (2,025 k-points) and 40 s (4,500 k-points) on 4 vCPUs (AMD EPYC).", "r²SCAN single point (5 atoms, 972 k-points): 16 s on 4 vCPUs (AMD EPYC).", "Together these used 5.1 vCPU-minutes."]}}